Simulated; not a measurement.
{"material": "Ba₀.₅Ca₀.₅TiO₃/KTaO₃ on KTaO₃(001)", "family": "junctions of perovskite oxides", "design": {"substrate": "KTaO3", "face": "001", "first": "Ba0.5Ca0.5TiO3", "second": "KTaO3"}, "junction": "Ba₀.₅Ca₀.₅TiO₃/KTaO₃ on KTaO₃(001)", "structure": "perovskite", "substrate": "KTaO₃", "face": "(001)", "method": {"program": "dft", "version": "0.2.0 for most permittivities and relaxations of superlattices", "settings": "PAW at 520 eV. Each layer is relaxed in r²SCAN as a strained bulk crystal. Its band edges are those of a dielectric-dependent hybrid, which is PBE0 with its share of exact exchange set once to the inverse of the layer's electronic permittivity in r²SCAN. r²SCAN adds the shifts from a finer k-mesh and from spin–orbit coupling. The potentials at the atoms of an r²SCAN superlattice line up the two layers, whose middles are held while the interfaces relax, and the barriers are the mean of its two interfaces'."}, "check_against_measurements": {"summary": "The barrier for holes was compared with five measured junctions (Schafranek et al., 2011; Treske et al., 2015; Baniecki et al., 2017; Kim et al., 2019; Hoffmann et al., 2026), which are too few for a verdict. Two of the five are photoemission values that their authors think 0.3 and 0.4 eV too small, and two more junctions were left out since laboratories disagree. Its mean error was 0.58 eV in a value, more than the measured values' mean size of 0.34 eV, and 0.43 eV in a change between two junctions, which beats predicting no change (0.73 eV) only through one of the five. Two barriers calculated as 1.1 eV were measured as 0.16 and 0.30 eV, and one calculated as −0.54 eV as 0.15 eV. HSE06, which hadn't been chosen beforehand, did better on the same five, with 0.37 eV in a value and 0.16 eV in a change. The barrier for electrons did worse than predicting no change, with a mean error of 1.2 eV on six junctions, whose values were derived from valence offsets and gaps, or from tunnelling fits that their authors call underestimates (Kim et al., 2017 and 2019; Cho et al., 2021). Alloys and the gaps are unchecked.", "properties": {"barrier for holes": {"bar": "missed, with too few cases, an error in a change of 0.43 eV, against a bar of 0.35 and 0.73 for predicting no change, and an error in a value of 0.58 eV, against a bar of 0.17", "least_change_taken_as_resolved": "0.75 eV"}}, "failed": {"barrier for electrons": "an error in a change of 0.83 eV, against a bar of 0.13 and 0.27 for predicting no change"}}, "warnings": "An alloy is one small ordered cell, the interfaces are undoped, and the atoms don't vibrate. Whether a layer could be grown, or would relax its strain, separate or take another structure, is untested. Each bulk layer keeps a centre of inversion, so a ferroelectric is calculated unpolarised. The superlattice's free planes can polarise. In five junctions with a titanate, barring their moves in the plane changed the r²SCAN line-up by up to 0.05 eV. Relaxed in the DFT code's r²SCAN, eleven alloys' lattice constants lay from 0.1% below to 0.8% above the interpolated ones, so an alloy's strains can be out by that much. Two B cations in equal amounts are in rock-salt order, whose gap may be far from a random alloy's. The layers share an AO plane at one interface and a BO₂ plane at the other, and the barriers are the mean of the two. Those planes leave no charge even where the cations' valences differ, so any electron gas is left out.", "definitions": "The barrier for electrons is the second layer's conduction edge less the first's, and that for holes is the first's valence edge less the second's. Of the four methods, the last is the result, and the only one that the check against measurements speaks of. The substrate only sets the lattice in the plane. Strain is positive under tension, against a lattice that in an alloy is interpolated linearly between calculated ones.", "barriers_from_the_first_layer_into_the_second_eV": {"r²SCAN": {"electrons": 0.297, "holes": 0.11}, "HSE06": {"electrons": 0.167, "holes": 0.124}, "dielectric-dependent hybrid": {"electrons": 0.31, "holes": 0.305}, "that hybrid with spin–orbit coupling": {"electrons": 0.166, "holes": 0.306}}, "calculated_alignment": "straddling (type I)", "layers": [{"material": "Ba₀.₅Ca₀.₅TiO₃", "is_an_ordered_model_of_an_alloy": true, "strains_along_the_cell_vectors_in_the_plane_percent": [2.14, 2.14], "principal_strains_in_the_plane_percent": [2.14, 2.14], "strain_along_the_growth_percent": -0.88, "mean_bonds_A": {"Ti–O": 1.98}, "mean_B_O_B_angles_degrees": {"in the plane": 174.8, "across the plane": 170.1}, "electronic_permittivity_r2scan": 5.88, "share_of_exact_exchange": 0.17, "orbitals_of_the_edges_r2scan": {"valence": {"O 2p": 0.996}, "conduction": {"O 2p": 0.01, "Ti 3d": 0.988}}, "gap_eV": {"r²SCAN": 2.219, "HSE06": 3.289, "dielectric-dependent hybrid": 3.307, "that hybrid with spin–orbit coupling": 3.302}, "structure_before_relaxing_A": {"symbols": ["O", "O", "O", "O", "O", "O", "O", "O", "O", "O", "O", "O", "Ti", "Ti", "Ti", "Ti", "Ba", "Ca", "Ba", "Ca"], "cell": [[5.643, 0.0, 0.0], [0.0, 5.643, 0.0], [0.0, 0.0, 7.71456]], "positions": [[1.269675, 1.551825, -0.192877], [4.091175, 1.269675, 0.192877], [1.551825, 4.373325, -0.192877], [4.373325, 4.091175, 0.192877], [0.282131, 0.0, 1.92864], [2.539369, 2.8215, 1.92864], [1.269675, 1.551825, 4.050157], [4.091175, 1.269675, 3.664403], [1.551825, 4.373325, 4.050157], [4.373325, 4.091175, 3.664403], [-0.282131, 0.0, 5.78592], [3.103631, 2.8215, 5.78592], [0.0, 0.0, 0.0], [2.8215, 2.8215, 0.0], [0.0, 0.0, 3.85728], [2.8215, 2.8215, 3.85728], [2.8215, 0.0, 1.92864], [0.0, 2.8215, 1.92864], [2.8215, 0.0, 5.78592], [0.0, 2.8215, 5.78592]]}, "structure_after_relaxing_A": {"symbols": ["O", "O", "O", "O", "O", "O", "O", "O", "O", "O", "O", "O", "Ti", "Ti", "Ti", "Ti", "Ba", "Ca", "Ba", "Ca"], "cell": [[5.643, 0.0, 0.0], [0.0, 5.643, 0.0], [0.0, 0.0, 7.7444]], "positions": [[1.351425, 1.470098, 7.605551], [4.246635, 1.425174, 0.001778], [1.396365, 4.217826, 7.742622], [4.291575, 4.172902, 0.138848], [0.07957, 0.147076, 1.9361], [2.6714, 2.743814, 1.9361], [1.351425, 1.470098, 4.011048], [4.246635, 1.425174, 3.870422], [1.396365, 4.217826, 3.873977], [4.291575, 4.172902, 3.733352], [5.56343, -0.147076, 5.8083], [2.9716, 2.899186, 5.8083], [-0.0, -0.0, -0.0], [2.8215, 2.8215, -0.0], [-0.0, -0.0, 3.8722], [2.8215, 2.8215, 3.8722], [2.829641, -0.008319, 1.9361], [0.057801, 2.76349, 1.9361], [2.813359, 0.008319, 5.8083], [-0.057801, 2.87951, 5.8083]]}}, {"material": "KTaO₃", "is_an_ordered_model_of_an_alloy": false, "strains_along_the_cell_vectors_in_the_plane_percent": [0.0, 0.0], "principal_strains_in_the_plane_percent": [0.0, 0.0], "strain_along_the_growth_percent": -0.0, "mean_bonds_A": {"Ta–O": 1.995}, "mean_B_O_B_angles_degrees": {"in the plane": 180.0, "across the plane": 180.0}, "electronic_permittivity_r2scan": 4.91, "share_of_exact_exchange": 0.204, "orbitals_of_the_edges_r2scan": {"valence": {"O 2p": 1.0}, "conduction": {"Ta 5d": 1.0}}, "gap_eV": {"r²SCAN": 2.626, "HSE06": 3.579, "dielectric-dependent hybrid": 3.922, "that hybrid with spin–orbit coupling": 3.775}, "structure_before_relaxing_A": {"symbols": ["O", "O", "O", "O", "O", "O", "O", "O", "O", "O", "O", "O", "Ta", "Ta", "Ta", "Ta", "K", "K", "K", "K"], "cell": [[5.643, 0.0, 0.0], [0.0, 5.643, 0.0], [0.0, 0.0, 7.98]], "positions": [[1.269675, 1.551825, -0.19951], [4.091175, 1.269675, 0.19951], [1.551825, 4.373325, -0.19951], [4.373325, 4.091175, 0.19951], [0.282136, 0.0, 1.995], [2.539364, 2.8215, 1.995], [1.269675, 1.551825, 4.18951], [4.091175, 1.269675, 3.79049], [1.551825, 4.373325, 4.18951], [4.373325, 4.091175, 3.79049], [-0.282136, 0.0, 5.985], [3.103636, 2.8215, 5.985], [0.0, 0.0, 0.0], [2.8215, 2.8215, 0.0], [0.0, 0.0, 3.99], [2.8215, 2.8215, 3.99], [2.8215, 0.0, 1.995], [0.0, 2.8215, 1.995], [2.8215, 0.0, 5.985], [0.0, 2.8215, 5.985]]}, "structure_after_relaxing_A": {"symbols": ["O", "O", "O", "O", "O", "O", "O", "O", "O", "O", "O", "O", "Ta", "Ta", "Ta", "Ta", "K", "K", "K", "K"], "cell": [[5.643, 0.0, 0.0], [0.0, 5.643, 0.0], [0.0, 0.0, 7.979833]], "positions": [[1.410542, 1.410984, 7.979311], [4.232042, 1.410516, 0.000522], [1.410958, 4.232484, 7.979311], [4.232458, 4.232016, 0.000522], [0.000791, -5.2e-05, 1.994958], [2.820709, 2.821448, 1.994958], [1.410542, 1.410984, 3.990439], [4.232042, 1.410516, 3.989395], [1.410958, 4.232484, 3.990439], [4.232458, 4.232016, 3.989395], [5.642209, 5.2e-05, 5.984875], [2.822291, 2.821552, 5.984875], [0.0, -0.0, 0.0], [2.8215, 2.8215, 0.0], [0.0, -0.0, 3.989917], [2.8215, 2.8215, 3.989917], [2.821659, -0.000217, 1.994958], [-0.000159, 2.821283, 1.994958], [2.821341, 0.000217, 5.984875], [0.000159, 2.821717, 5.984875]]}}], "superlattice": {"thicknesses_A": {"Ba₀.₅Ca₀.₅TiO₃": 21.3, "KTaO₃": 25.9}, "atoms_held": [1, 3, 6, 8, 11, 14, 17, 20, 23, 26, 29, 31, 34, 36, 39, 42, 45, 48, 51, 53, 56, 59, 63, 66, 70, 73, 76, 79, 82, 85, 89, 92, 95, 98, 102, 105, 108, 111, 115, 118], "structure_before_relaxing_A": {"symbols": ["O", "O", "O", "O", "O", "O", "O", "O", "O", "O", "O", "O", "O", "O", "O", "O", "O", "O", "O", "O", "O", "O", "O", "O", "O", "O", "O", "O", "O", "O", "O", "O", "O", "Ti", "Ti", "Ti", "Ti", "Ti", "Ti", "Ti", "Ti", "Ti", "Ti", "Ti", "Ba", "Ba", "Ba", "Ca", "Ca", "Ca", "Ba", "Ba", "Ca", "Ca", "Ca", "O", "O", "O", "O", "O", "O", "O", "O", "O", "O", "O", "O", "O", "O", "O", "O", "O", "O", "O", "O", "O", "O", "O", "O", "O", "O", "O", "O", "O", "O", "O", "O", "O", "O", "O", "O", "O", "O", "O", "Ta", "Ta", "Ta", "Ta", "Ta", "Ta", "Ta", "Ta", "Ta", "Ta", "Ta", "Ta", "Ta", "K", "K", "K", "K", "K", "K", "K", "K", "K", "K", "K", "K", "K"], "cell": [[5.643, 0.0, 0.0], [0.0, 5.643, 0.0], [0.0, 0.0, 47.231557]], "positions": [[1.351425, 1.470098, 47.092708], [1.351425, 1.470098, 7.605551], [1.351425, 1.470098, 15.349951], [4.246635, 1.425174, 7.746178], [4.246635, 1.425174, 15.490578], [1.396365, 4.217826, 47.229779], [1.396365, 4.217826, 7.742622], [1.396365, 4.217826, 15.487022], [4.291575, 4.172902, 7.883248], [4.291575, 4.172902, 15.627648], [0.07957, 0.147076, 1.9361], [0.07957, 0.147076, 9.6805], [0.07957, 0.147076, 17.4249], [2.6714, 2.743814, 1.9361], [2.6714, 2.743814, 9.6805], [2.6714, 2.743814, 17.4249], [1.351425, 1.470098, 4.011048], [1.351425, 1.470098, 11.755448], [1.351425, 1.470098, 19.499848], [4.246635, 1.425174, 3.870422], [4.246635, 1.425174, 11.614822], [4.246635, 1.425174, 19.359222], [1.396365, 4.217826, 3.873977], [1.396365, 4.217826, 11.618377], [1.396365, 4.217826, 19.362777], [4.291575, 4.172902, 3.733352], [4.291575, 4.172902, 11.477752], [4.291575, 4.172902, 19.222152], [5.56343, 5.495924, 5.8083], [5.56343, 5.495924, 13.5527], [2.9716, 2.899186, 5.8083], [2.9716, 2.899186, 13.5527], [2.9716, 2.899186, 21.2971], [-0.0, -0.0, 0.0], [-0.0, -0.0, 7.7444], [-0.0, -0.0, 15.4888], [2.8215, 2.8215, 7.7444], [2.8215, 2.8215, 15.4888], [-0.0, -0.0, 3.8722], [-0.0, -0.0, 11.6166], [-0.0, -0.0, 19.361], [2.8215, 2.8215, 3.8722], [2.8215, 2.8215, 11.6166], [2.8215, 2.8215, 19.361], [2.829641, 5.634681, 1.9361], [2.829641, 5.634681, 9.6805], [2.829641, 5.634681, 17.4249], [0.057801, 2.76349, 1.9361], [0.057801, 2.76349, 9.6805], [0.057801, 2.76349, 17.4249], [2.813359, 0.008319, 5.8083], [2.813359, 0.008319, 13.5527], [5.585199, 2.87951, 5.8083], [5.585199, 2.87951, 13.5527], [5.585199, 2.87951, 21.2971], [1.410542, 1.410984, 23.291536], [1.410542, 1.410984, 31.271369], [1.410542, 1.410984, 39.251202], [4.232042, 1.410516, 23.29258], [4.232042, 1.410516, 31.272413], [4.232042, 1.410516, 39.252246], [4.232042, 1.410516, 0.000522], [1.410958, 4.232484, 23.291536], [1.410958, 4.232484, 31.271369], [1.410958, 4.232484, 39.251202], [4.232458, 4.232016, 23.29258], [4.232458, 4.232016, 31.272413], [4.232458, 4.232016, 39.252246], [4.232458, 4.232016, 0.000522], [0.000791, 5.642948, 25.287016], [0.000791, 5.642948, 33.266849], [0.000791, 5.642948, 41.246682], [2.820709, 2.821448, 25.287016], [2.820709, 2.821448, 33.266849], [2.820709, 2.821448, 41.246682], [1.410542, 1.410984, 27.282497], [1.410542, 1.410984, 35.26233], [1.410542, 1.410984, 43.242163], [4.232042, 1.410516, 27.281453], [4.232042, 1.410516, 35.261286], [4.232042, 1.410516, 43.241119], [1.410958, 4.232484, 27.282497], [1.410958, 4.232484, 35.26233], [1.410958, 4.232484, 43.242163], [4.232458, 4.232016, 27.281453], [4.232458, 4.232016, 35.261286], [4.232458, 4.232016, 43.241119], [5.642209, 5.2e-05, 21.2971], [5.642209, 5.2e-05, 29.276933], [5.642209, 5.2e-05, 37.256766], [5.642209, 5.2e-05, 45.236599], [2.822291, 2.821552, 29.276933], [2.822291, 2.821552, 37.256766], [2.822291, 2.821552, 45.236599], [-0.0, -0.0, 23.292058], [-0.0, -0.0, 31.271891], [-0.0, -0.0, 39.251724], [2.8215, 2.8215, 23.292058], [2.8215, 2.8215, 31.271891], [2.8215, 2.8215, 39.251724], [2.8215, 2.8215, -0.0], [-0.0, -0.0, 27.281975], [-0.0, -0.0, 35.261808], [-0.0, -0.0, 43.241641], [2.8215, 2.8215, 27.281975], [2.8215, 2.8215, 35.261808], [2.8215, 2.8215, 43.241641], [2.821659, 5.642783, 25.287016], [2.821659, 5.642783, 33.266849], [2.821659, 5.642783, 41.246682], [5.642841, 2.821283, 25.287016], [5.642841, 2.821283, 33.266849], [5.642841, 2.821283, 41.246682], [2.821341, 0.000217, 21.2971], [2.821341, 0.000217, 29.276933], [2.821341, 0.000217, 37.256766], [2.821341, 0.000217, 45.236599], [0.000159, 2.821717, 29.276933], [0.000159, 2.821717, 37.256766], [0.000159, 2.821717, 45.236599]]}, "structure_after_relaxing_A": {"symbols": ["O", "O", "O", "O", "O", "O", "O", "O", "O", "O", "O", "O", "O", "O", "O", "O", "O", "O", "O", "O", "O", "O", "O", "O", "O", "O", "O", "O", "O", "O", "O", "O", "O", "Ti", "Ti", "Ti", "Ti", "Ti", "Ti", "Ti", "Ti", "Ti", "Ti", "Ti", "Ba", "Ba", "Ba", "Ca", "Ca", "Ca", "Ba", "Ba", "Ca", "Ca", "Ca", "O", "O", "O", "O", "O", "O", "O", "O", "O", "O", "O", "O", "O", "O", "O", "O", "O", "O", "O", "O", "O", "O", "O", "O", "O", "O", "O", "O", "O", "O", "O", "O", "O", "O", "O", "O", "O", "O", "O", "Ta", "Ta", "Ta", "Ta", "Ta", "Ta", "Ta", "Ta", "Ta", "Ta", "Ta", "Ta", "Ta", "K", "K", "K", "K", "K", "K", "K", "K", "K", "K", "K", "K", "K"], "cell": [[5.643, 0.0, 0.0], [0.0, 5.643, 0.0], [0.0, 0.0, 47.231557]], "positions": [[1.430226, 1.434332, 47.237703], [1.351425, 1.470098, 7.605551], [1.278973, 1.479141, 15.340432], [4.246635, 1.425174, 7.746178], [4.184484, 1.426511, 15.512721], [1.432479, 4.224116, 47.28224], [1.396365, 4.217826, 7.742622], [1.353023, 4.244131, 15.504627], [4.291575, 4.172902, 7.883248], [4.253039, 4.153041, 15.647147], [0.042417, 0.129507, 1.932181], [0.07957, 0.147076, 9.6805], [0.078524, 0.168402, 17.432047], [2.922345, 2.778485, 1.951128], [2.6714, 2.743814, 9.6805], [2.648654, 2.742807, 17.4333], [1.420893, 1.477769, 3.961119], [1.351425, 1.470098, 11.755448], [1.350969, 1.506752, 19.51185], [4.32139, 1.419642, 3.904092], [4.246635, 1.425174, 11.614822], [4.28956, 1.428605, 19.37577], [1.449163, 4.205881, 3.871055], [1.396365, 4.217826, 11.618377], [1.412989, 4.198162, 19.388231], [4.345925, 4.191958, 3.78498], [4.291575, 4.172902, 11.477752], [4.354988, 4.183588, 19.228896], [5.596087, 5.510204, 5.820168], [5.56343, 5.495924, 13.5527], [3.004687, 2.893357, 5.809148], [2.9716, 2.899186, 13.5527], [3.001762, 2.88306, 21.324519], [-0.100004, -0.019456, -0.048571], [0.0, 0.0, 7.7444], [0.086511, 0.010894, 15.494651], [2.8215, 2.8215, 7.7444], [2.920748, 2.823735, 15.510084], [-0.107801, -0.030638, 3.854557], [0.0, 0.0, 11.6166], [-0.125099, 0.031979, 19.368952], [2.683074, 2.818704, 3.896164], [2.8215, 2.8215, 11.6166], [2.640721, 2.826509, 19.385969], [2.77024, 5.630736, 1.944754], [2.829641, 5.634681, 9.6805], [2.815528, 5.633428, 17.476333], [-0.247302, 2.66857, 1.987396], [0.057801, 2.76349, 9.6805], [0.044734, 2.765204, 17.362546], [2.793311, 0.006326, 5.819072], [2.813359, 0.008319, 13.5527], [5.478183, 2.859658, 5.84836], [5.585199, 2.87951, 13.5527], [5.427581, 2.932648, 21.022869], [1.418234, 1.420204, 23.192063], [1.410542, 1.410984, 31.271369], [1.413981, 1.412826, 39.247475], [4.274434, 1.416177, 23.251155], [4.232042, 1.410516, 31.272413], [4.231719, 1.41331, 39.25003], [4.280476, 1.426735, 0.033266], [1.429935, 4.21464, 23.25947], [1.410958, 4.232484, 31.271369], [1.413709, 4.23124, 39.249192], [4.276699, 4.202714, 23.324578], [4.232458, 4.232016, 31.272413], [4.231972, 4.230792, 39.251593], [4.296647, 4.228818, 0.085748], [0.034319, 5.653495, 25.279619], [0.000791, 5.642948, 33.266849], [0.002903, 5.648282, 41.242352], [2.82241, 2.792072, 25.276284], [2.820709, 2.821448, 33.266849], [2.817125, 2.820911, 41.24137], [1.419133, 1.405526, 27.286838], [1.410542, 1.410984, 35.26233], [1.405659, 1.418122, 43.248901], [4.239709, 1.404377, 27.275779], [4.232042, 1.410516, 35.261286], [4.2226, 1.41448, 43.236626], [1.41924, 4.225884, 27.273985], [1.410958, 4.232484, 35.26233], [1.404987, 4.233266, 43.238973], [4.239124, 4.227533, 27.26289], [4.232458, 4.232016, 35.261286], [4.222731, 4.237105, 43.225755], [5.597312, -0.138779, 21.325183], [5.645266, -0.00593, 29.273304], [5.642209, 5.2e-05, 37.256766], [5.633777, -0.009225, 45.234814], [2.82928, 2.821231, 29.272805], [2.822291, 2.821552, 37.256766], [2.847594, 2.844652, 45.222526], [-0.042551, 0.005806, 23.270838], [0.0, 0.0, 31.271891], [-0.000245, 0.001802, 39.266141], [2.781258, 2.833564, 23.273052], [2.8215, 2.8215, 31.271891], [2.820958, 2.822889, 39.234632], [2.735464, 2.80938, -0.068632], [0.003829, 0.001259, 27.274399], [0.0, 0.0, 35.261808], [0.016908, -0.007277, 43.272991], [2.823135, 2.82007, 27.276269], [2.8215, 2.8215, 35.261808], [2.840416, 2.816594, 43.202573], [2.819508, 5.641271, 25.279241], [2.821659, 5.642783, 33.266849], [2.82519, 5.643034, 41.24275], [5.63971, 2.819786, 25.281774], [5.642841, 2.821283, 33.266849], [5.648278, 2.821147, 41.243813], [2.776928, 0.01203, 21.273187], [2.824823, -0.001894, 29.274185], [2.821341, 0.000217, 37.256766], [2.807978, -0.00035, 45.232552], [0.00249, 2.820615, 29.273884], [0.000159, 2.821717, 37.256766], [-0.017357, 2.8165, 45.246434]]}}, "run_times": ["r²SCAN relaxation of a strained layer in the DFT code, 4 runs (20 atoms): 20 to 111 s each on 16 vCPUs (AMD EPYC, Intel Xeon).", "r²SCAN bands and permittivity of a strained layer in the DFT code, 2 runs (20 atoms): 50 to 141 s each on 16 vCPUs (AMD EPYC, Intel Xeon).", "r²SCAN, HSE06, dielectric-dependent hybrid and spin–orbit levels of a strained layer in the DFT code, 2 runs (20 atoms): 105 to 248 s each on 16 vCPUs (AMD EPYC, Intel Xeon).", "r²SCAN relaxation of the superlattice (120 atoms): 466 s on 16 vCPUs (Intel Xeon)."]}